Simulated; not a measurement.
{"formula": "Ba4BiPO", "space_group": "I4mm", "property": "electronic permittivity and Born charges", "method": {"name": "HSE06 perturbation theory, with the ions held, on the structure from r²SCAN+rVV10", "program": "dft", "known_error": "In our tests of HSE06 on 19 crystals without moments, the electronic permittivity was typically 2% from the measured one, and at worst 35% too low."}, "notes": ["The indices and the reflectance, at normal incidence, hold well below the gap and above the vibrations, and the polarisability is by Clausius and Mossotti's relation. A single permittivity is a mean over directions, and the single index and the reflectance follow from the mean electronic permittivity. The principal indices are listed lowest first, and the birefringence is their spread.", "Tensors have x along a and y in the plane of a and b, and a Born tensor is that of the atom at its site's listed position, with a row for each direction of the field. An element's sites are numbered in the structure's order.", "The structure's stability wasn't tested in HSE06.", "The remaining notes are on the crystal's structure and ground state.", "The ground state's two gaps alone don't show whether spin–orbit coupling has inverted the bands.", "Without spin–orbit coupling, the gap in r²SCAN+rVV10 of a compound of Pb, Bi or Po can be far wider than the real one, as it is in PbTe and Bi₂Te₃.", "With spin–orbit coupling a gap in r²SCAN+rVV10 is usually too narrow, unless the bands are inverted, so it needn't be nearer the real one than the gap without."], "caution": "Some of these results are doubtful; see the notes after them.", "structure": {"cell": {"a": 5.148, "c": 18.263}, "sites": [["Ba", "2a", 0, 0, 0], ["Ba", "2a", 0, 0, 0.3603], ["Ba", "4b", 0, 0.5, 0.1601], ["Bi", "2a", 0, 0, 0.8055], ["P", "2a", 0, 0, 0.536], ["O", "2a", 0, 0, 0.1389]], "relaxed_in": "r²SCAN+rVV10", "starting_structure": "a calculated one from the Open Quantum Materials Database"}, "values": {"electronic_permittivity": 7.68, "refractive_index": 2.77, "principal_refractive_indices": [2.714, 2.801, 2.801], "birefringence": 0.087, "reflectance_below_the_gap": 0.221, "electronic_polarisability_Å3_per_formula_unit": 39.9, "electronic_permittivity_tensor": [[7.84, 0, 0], [0, 7.84, 0], [0, 0, 7.37]], "born_charges_e": [{"site": "Ba1", "mean": 2.68, "tensor": [[2.52, 0, 0], [0, 2.52, 0], [0, 0, 3.0]]}, {"site": "Ba2", "mean": 2.33, "tensor": [[2.43, 0, 0], [0, 2.43, 0], [0, 0, 2.14]]}, {"site": "Ba3", "mean": 2.58, "tensor": [[2.78, 0, 0], [0, 2.58, 0], [0, 0, 2.38]]}, {"site": "Bi", "mean": -3.27, "tensor": [[-3.41, 0, 0], [0, -3.41, 0], [0, 0, -3.0]]}, {"site": "P", "mean": -3.72, "tensor": [[-3.56, 0, 0], [0, -3.56, 0], [0, 0, -4.04]]}, {"site": "O", "mean": -3.18, "tensor": [[-3.33, 0, 0], [0, -3.33, 0], [0, 0, -2.86]]}]}, "ground_state": {"method": "r²SCAN+rVV10", "program": "dft", "energy_above_hull_meV_per_atom": 2, "magnetic_order": "none"}, "notes_on_the_results": {"notes": ["Where the gap without exact exchange is narrow or closed, as it is here, HSE06's electronic permittivity can be far off.", "Spin–orbit coupling may invert the bands, and these values, which leave it out, could then be far off."]}, "run_times": {"this_property": ["HSE06 single point (7 atoms, 36 k-points): 16 s on 16 vCPUs (AMD EPYC).", "HSE06 DFPT permittivity and Born charges with their ground state (7 atoms, 36 k-points, 864-point k-mesh for the field's response in a reduced basis, 2,048-point k-mesh for the sum of the electric susceptibility, 18-point k-mesh for the exact exchange in that response): 22 min on 32 vCPUs (Intel Xeon).", "Together these used 12 vCPU-hours."]}}